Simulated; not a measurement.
{"formula": "Zr3Te2", "space_group": "I4/mmm", "property": "plasma frequency and Fermi velocity", "method": {"name": "r²SCAN+rVV10", "program": "The DFT code and BoltzTraP2 26.3.1", "known_error": "In our tests on 28 metals, its plasma frequencies missed the measured ones by 13% in the median and were mostly too high, most of all in the magnets Fe and FeSn, at 1.7 and 2.6 times the measured."}, "notes": ["BoltzTraP2 interpolated the bands from 157 irreducible k-points. The sums over the Fermi surface are at 300 K, without spin–orbit coupling. The plasma frequency is Drude's, unscreened. All electrons are taken to have one mean free path λ, which isn't calculated. Correlations that make electrons heavier are left out."], "structure": {"cell": {"a": 3.754, "c": 18.174}, "sites": [["Zr", "2a", 0, 0, 0], ["Zr", "4e", 0, 0, 0.4018], ["Te", "4e", 0, 0, 0.1668]], "relaxed_in": "r²SCAN+rVV10", "starting_structure": "a calculated one from the Alexandria database"}, "values": {"plasma_frequency_eV": 2.98, "rms_fermi_velocity_1e5_m_per_s": 4.81, "resistivity_times_mean_free_path_1e-16_ohm_m2": 27.5, "lowest_plasma_frequency_eV": 1.17, "highest_plasma_frequency_eV": 3.55, "resistivity_times_mean_free_path_along_best_axis_1e-16_ohm_m2": 19.4, "resistivity_times_mean_free_path_along_worst_axis_1e-16_ohm_m2": 172}, "ground_state": {"method": "r²SCAN+rVV10", "program": "dft", "energy_above_hull_meV_per_atom": 43, "magnetic_order": "none"}, "notes_on_the_results": {"notes": ["The plasma frequency is 3.55 eV in the ab plane and 1.17 along c, with a root mean square of 2.98.", "The resistivity times λ is 19.4 × 10⁻¹⁶ Ω m² in the ab plane and 172 along c, with a harmonic mean of 27.5."]}, "run_times": {"this_property": ["r²SCAN+rVV10 single point with band energies, 2 runs (5 atoms, 512 k-points): 9 s (bands at 65 k-points) and 11 s (bands at 157 k-points) on 4 vCPUs (AMD EPYC).", "r²SCAN+rVV10 single point with band energies (5 atoms, 512 k-points, bands at 320 k-points): 8 s on 16 vCPUs (AMD EPYC).", "BoltzTraP2, band interpolation and Boltzmann transport, 2 runs (5 atoms): 3 s (3 bands, 65 irreducible k-points) and 3 s (4 bands, 157 irreducible k-points) on 4 vCPUs (Intel Xeon).", "Together these used 3.9 vCPU-minutes."]}}